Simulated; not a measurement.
{"material": "amorphous SiO₂/largely crystalline HfO₂ with an oxide layer of 75% La and 25% Li", "family": "dipole layers between amorphous silica and largely crystalline hafnia", "design": {"dopant": "La", "codopant": "Li", "share": 25}, "added_cations_1e14_per_cm2": {"La": 5.44, "Li": 1.81}, "method": "Learned potentials made this structure. NEP89 quenched the two films, and PET-MAD relaxed them, and then, with every mass set to 25 u, melted the middle of the stack at 5000 K, held it at 3200 K for 4.5 ps, cooled it to 1400 K in 9 ps and then to 100 K, and relaxed it. r²SCAN at 500 eV (PAW, Γ point, dipole correction) then relaxed it for up to 12 steps, towards 0.12 eV/Å. Atoms tagged 0 stayed where the potentials put them, and those tagged 2 moved as one body. The undoped stacks' and crystalline oxides' values were calculated beforehand in the DFT code, with the same PAW files. A threshold shift is the vacuum step of a blank, which is the same stack with a layer of HfO₂, less this stack's.", "check_against_measurements": "This method missed its check: for six elements, differences between mean shifts were 0.32 V off, where 0.25 was allowed and predicting no change gives 0.44. That supports a large change's direction, and not its size. The other quantities are unchecked. No measured shift was compared for Li.", "limits": "There is no silicon channel, gate metal or fixed charge, and the layer was put at the interface by hand. The potentials have no explicit long-range electrostatics. PET-MAD's energies favour large dipoles more than r²SCAN's do, so it probably exaggerates differences between layers. The slab's free faces can set its gap. The melt's height is fixed by an assumed volume for each oxide, which the added thickness mostly repeats.", "note": "This is one small glass. Its step scatters from glass to glass by 0.6 to 1.2 V, depending on the layer, so only the mean of many is a prediction. A state's shares are as the DFT code divides it among the atoms, and another division would give other shares.", "zero_of_the_shifts": "The blank only adds HfO₂ to HfO₂, which should shift nothing, yet its vacuum step lies 0.26 ± 0.05 V from that of the stack with no layer, for an unknown cause. So the zero of these shifts is unsure by about that much, and those from the blank were mostly more negative than the measured ones.", "threshold_shift_of_all_cells_V": {"mean": -0.738, "standard_error": 0.068, "cells": 127, "mean_from_the_stack_with_no_layer": -0.471}, "r2SCAN": {"vacuum_step_hafnia_less_silica_eV": -1.181, "slab_gap_eV": 4.317, "highest_filled_state_shares": {"Si": 0.03, "O": 0.94, "Hf": 0.0, "Li": 0.0, "La": 0.03}, "lowest_empty_state_shares": {"Si": 0.0, "O": 0.41, "Hf": 0.56, "Li": 0.0, "La": 0.02}, "threshold_shift_V": -0.84, "largest_force_left_eV_per_angstrom": 0.072, "dopants": {"La": {"effective_coordination_number": 5.69, "oxygen_bond_angstrom": 2.433, "share_of_its_oxygens_on_Si": 0.52, "share_of_its_oxygens_on_Hf": 0.61}, "Li": {"effective_coordination_number": 3.97, "oxygen_bond_angstrom": 2.144, "share_of_its_oxygens_on_Si": 0.75, "share_of_its_oxygens_on_Hf": 0.5}}, "Si_O_Si_bridges": 40, "oxygens_on_one_Si": 16, "O_O_bonds": 0}, "structure_from_the_learned_potentials": {"cell_angstrom": [10.5, 10.5, 29.0], "elements": "Si O O Si O O Si O O O O O O O O O O O Si Si O Si O O O O Si Si O O Si O O Si Si O Si O Si Si O O O O Si Si O O O O O O O Si Si O O O Si Si Si O O Si O O O Si O O O Si O Hf Hf O Hf O O O Hf O O Hf O O O O O O Hf Hf Hf O O O O Hf O Hf Hf O O Hf Hf O O Hf O Hf Hf O Hf O Hf O Hf O O O O O Hf O O Hf O O O Hf O O O O O O O O O O O Hf O Hf O O O Li La La O O O O O Li La O La La La O", "tags": "110110010111001001101111011001000100010100000111100100100011011010001010111222122112212221121211222211121221122221121111221122121121211221221112111111111111111111", "positions_angstrom": [[4.616, 2.563, 15.061], [3.423, 6.846, 9.68], [6.627, 9.704, 5.4], [9.899, 0.986, 11.104], [5.745, 1.138, 11.354], [6.718, 4.893, 7.594], [4.509, 2.993, 8.307], [5.844, 2.989, 9.226], [7.6, 8.615, 7.692], [0.485, 0.804, 12.273], [5.662, 5.804, 11.778], [7.044, 9.718, 10.067], [5.556, 5.339, 5.257], [1.045, 4.351, 5.917], [3.829, 9.545, 9.79], [8.348, 3.036, 8.257], [1.243, 9.675, 5.531], [7.561, 4.65, 10.204], [2.892, 8.214, 13.568], [0.204, 8.68, 6.307], [1.378, 8.461, 10.235], [6.915, 0.049, 11.489], [3.198, 3.277, 14.608], [9.195, 8.166, 9.789], [4.457, 6.346, 7.376], [6.624, 9.571, 12.746], [2.98, 8.238, 10.393], [7.862, 9.688, 6.477], [9.864, 2.401, 6.22], [2.205, 2.78, 10.644], [4.021, 10.445, 8.416], [7.293, 3.114, 5.809], [2.915, 6.08, 5.283], [0.893, 3.345, 9.923], [3.371, 5.82, 8.439], [4.822, 3.277, 6.727], [7.117, 3.914, 8.837], [10.276, 0.027, 9.872], [1.555, 5.878, 6.173], [6.939, 6.071, 10.874], [3.652, 4.265, 8.856], [3.831, 10.454, 5.296], [1.917, 5.953, 7.754], [3.85, 1.557, 8.506], [6.113, 4.17, 6.255], [2.232, 3.717, 15.861], [6.766, 7.128, 9.662], [0.436, 4.794, 10.502], [7.888, 8.914, 18.283], [1.891, 1.73, 6.149], [5.171, 9.845, 7.435], [0.683, 3.868, 15.452], [8.015, 0.734, 6.965], [0.844, 2.901, 6.654], [1.693, 0.633, 13.331], [9.223, 9.119, 5.799], [2.683, 10.059, 7.581], [0.941, 3.118, 8.267], [0.056, 8.987, 9.482], [7.654, 8.439, 9.304], [2.395, 0.167, 6.094], [3.233, 7.995, 11.977], [4.488, 1.038, 15.555], [8.362, 2.306, 6.786], [8.399, 0.778, 11.644], [4.749, 7.971, 5.377], [0.517, 7.113, 5.916], [4.431, 6.442, 5.762], [8.186, 6.479, 11.831], [0.293, 8.938, 7.914], [10.036, 2.521, 10.57], [5.069, 9.499, 5.836], [7.917, 5.886, 18.312], [9.218, 0.183, 18.257], [9.915, 2.18, 15.606], [3.793, 9.184, 21.924], [4.911, 7.435, 22.213], [6.276, 0.432, 23.685], [0.061, 5.449, 17.863], [3.792, 5.689, 21.924], [4.908, 0.434, 22.21], [9.238, 0.358, 16.216], [5.664, 2.72, 13.814], [7.574, 9.178, 23.314], [3.793, 2.186, 21.922], [10.336, 4.035, 20.05], [9.044, 5.681, 21.925], [6.32, 2.178, 21.727], [8.718, 0.428, 23.735], [4.343, 8.456, 14.254], [3.733, 0.34, 17.368], [2.326, 9.182, 23.317], [6.341, 5.572, 19.585], [3.469, 3.936, 23.737], [5.654, 7.465, 20.013], [7.51, 3.69, 19.46], [8.718, 3.927, 23.734], [4.908, 3.937, 22.21], [8.723, 7.43, 23.741], [7.571, 2.178, 23.311], [7.194, 3.68, 14.918], [1.84, 9.504, 13.547], [3.153, 1.119, 12.937], [2.323, 2.184, 23.312], [8.002, 7.381, 16.996], [1.027, 3.935, 23.686], [9.045, 9.178, 21.924], [6.237, 9.339, 19.485], [7.595, 5.343, 14.187], [10.162, 7.43, 22.216], [10.158, 3.93, 22.211], [1.074, 9.173, 21.733], [7.573, 5.679, 23.314], [2.287, 7.41, 18.9], [1.231, 9.031, 19.538], [3.475, 7.437, 23.743], [6.173, 2.138, 19.668], [10.468, 7.442, 20.146], [10.062, 2.172, 17.901], [2.463, 0.12, 18.983], [6.322, 9.176, 21.729], [6.281, 7.43, 23.687], [9.151, 4.087, 18.348], [5.145, 0.395, 20.187], [6.277, 3.933, 23.685], [2.323, 5.685, 23.316], [2.671, 9.421, 16.496], [1.07, 2.178, 21.729], [0.974, 1.101, 14.742], [4.023, 4.009, 18.012], [6.321, 5.68, 21.728], [5.025, 9.419, 17.892], [1.071, 5.678, 21.731], [7.478, 0.716, 19.147], [2.883, 5.051, 16.547], [3.469, 0.436, 23.735], [9.043, 2.177, 21.921], [6.368, 7.414, 15.968], [1.032, 7.429, 23.692], [1.027, 0.434, 23.686], [10.351, 0.293, 20.005], [1.121, 5.838, 19.509], [2.516, 4.342, 19.285], [10.159, 0.429, 22.211], [5.096, 5.684, 18.047], [9.498, 7.347, 15.772], [5.369, 3.563, 16.138], [4.884, 10.378, 13.734], [0.525, 9.115, 15.601], [6.473, 7.384, 13.549], [8.416, 3.495, 16.513], [5.072, 3.973, 20.049], [2.1, 7.241, 14.589], [4.728, 2.086, 18.281], [0.091, 9.224, 17.924], [0.247, 5.8, 15.99], [9.376, 4.54, 12.078], [8.8, 2.757, 14.045], [1.457, 2.195, 19.426], [3.933, 7.421, 16.617], [4.236, 2.731, 11.707], [2.525, 2.594, 17.048]]}, "structure_after_r2SCAN": {"cell_angstrom": [10.5, 10.5, 29.0], "elements": "Si O O Si O O Si O O O O O O O O O O O Si Si O Si O O O O Si Si O O Si O O Si Si O Si O Si Si O O O O Si Si O O O O O O O Si Si O O O Si Si Si O O Si O O O Si O O O Si O Hf Hf O Hf O O O Hf O O Hf O O O O O O Hf Hf Hf O O O O Hf O Hf Hf O O Hf Hf O O Hf O Hf Hf O Hf O Hf O Hf O O O O O Hf O O Hf O O O Hf O O O O O O O O O O O Hf O Hf O O O Li La La O O O O O Li La O La La La O", "tags": "110110010111001001101111011001000100010100000111100100100011011010001010111222122112212221121211222211121221122221121111221122121121211221221112111111111111111111", "positions_angstrom": [[5.048, 2.803, 14.968], [3.427, 6.837, 9.684], [6.627, 9.704, 5.4], [10.075, 1.055, 11.092], [5.969, 1.347, 11.364], [6.718, 4.893, 7.594], [4.509, 2.993, 8.307], [5.836, 3.011, 9.234], [7.6, 8.615, 7.692], [0.724, 0.827, 12.196], [5.728, 5.772, 11.776], [7.079, 9.85, 10.025], [5.556, 5.339, 5.257], [1.045, 4.351, 5.917], [3.837, 9.539, 9.787], [8.348, 3.036, 8.257], [1.243, 9.675, 5.531], [7.59, 4.704, 10.157], [3.031, 8.275, 13.552], [0.204, 8.68, 6.307], [1.389, 8.468, 10.245], [7.059, 0.181, 11.457], [3.632, 3.525, 14.504], [9.203, 8.299, 9.82], [4.457, 6.346, 7.376], [6.726, 9.692, 12.697], [2.992, 8.234, 10.389], [7.862, 9.688, 6.477], [9.864, 2.401, 6.22], [2.341, 2.883, 10.645], [4.021, 10.445, 8.416], [7.293, 3.114, 5.809], [2.915, 6.08, 5.283], [1.021, 3.396, 9.907], [3.371, 5.82, 8.439], [4.822, 3.277, 6.727], [7.117, 3.914, 8.837], [10.422, 0.124, 9.821], [1.555, 5.878, 6.173], [6.971, 6.104, 10.845], [3.652, 4.265, 8.856], [3.831, 10.454, 5.296], [1.917, 5.953, 7.754], [3.85, 1.557, 8.506], [6.113, 4.17, 6.255], [2.687, 3.977, 15.779], [6.763, 7.225, 9.695], [0.589, 4.886, 10.396], [8.314, 9.243, 18.189], [1.891, 1.73, 6.149], [5.171, 9.845, 7.435], [1.136, 4.116, 15.392], [8.015, 0.734, 6.965], [0.844, 2.901, 6.654], [1.973, 0.798, 13.223], [9.223, 9.119, 5.799], [2.683, 10.059, 7.581], [0.941, 3.118, 8.267], [0.094, 9.056, 9.481], [7.661, 8.526, 9.313], [2.395, 0.167, 6.094], [3.26, 7.958, 11.966], [4.908, 1.278, 15.454], [8.362, 2.306, 6.786], [8.598, 0.77, 11.651], [4.749, 7.971, 5.377], [0.517, 7.113, 5.916], [4.431, 6.442, 5.762], [8.23, 6.573, 11.751], [0.293, 8.938, 7.914], [10.177, 2.608, 10.607], [5.069, 9.499, 5.836], [8.386, 6.216, 18.24], [9.66, 0.508, 18.215], [10.33, 2.473, 15.544], [4.301, 9.509, 21.857], [5.419, 7.761, 22.146], [6.784, 0.758, 23.618], [0.554, 5.771, 17.752], [4.3, 6.014, 21.858], [5.416, 0.76, 22.144], [9.635, 0.675, 16.183], [6.084, 2.967, 13.726], [8.082, 9.503, 23.247], [4.301, 2.512, 21.856], [10.802, 4.387, 19.967], [9.552, 6.007, 21.858], [6.828, 2.504, 21.66], [9.226, 0.754, 23.669], [4.511, 8.434, 14.193], [4.161, 0.636, 17.292], [2.834, 9.508, 23.251], [6.817, 5.881, 19.513], [3.977, 4.262, 23.67], [6.128, 7.78, 19.939], [7.983, 4.008, 19.366], [9.226, 4.252, 23.668], [5.416, 4.262, 22.144], [9.231, 7.756, 23.675], [8.079, 2.503, 23.244], [7.602, 3.902, 14.866], [2.166, 9.687, 13.515], [3.423, 1.305, 12.84], [2.831, 2.51, 23.246], [8.355, 7.702, 16.912], [1.535, 4.26, 23.62], [9.553, 9.503, 21.857], [6.687, 9.664, 19.41], [7.948, 5.584, 14.169], [10.67, 7.755, 22.149], [10.666, 4.255, 22.145], [1.582, 9.498, 21.667], [8.081, 6.004, 23.247], [2.754, 7.733, 18.801], [1.693, 9.356, 19.474], [3.983, 7.762, 23.677], [6.646, 2.458, 19.603], [10.962, 7.756, 20.079], [10.521, 2.489, 17.831], [2.919, 0.442, 18.922], [6.83, 9.502, 21.663], [6.789, 7.756, 23.62], [9.624, 4.426, 18.249], [5.614, 0.719, 20.125], [6.785, 4.258, 23.618], [2.831, 6.01, 23.25], [3.083, 9.73, 16.431], [1.578, 2.504, 21.662], [1.304, 1.343, 14.623], [4.507, 4.295, 17.928], [6.829, 6.005, 21.662], [5.455, 9.723, 17.831], [1.579, 6.004, 21.664], [7.943, 1.02, 19.128], [3.358, 5.312, 16.442], [3.977, 0.761, 23.668], [9.55, 2.503, 21.854], [6.705, 7.718, 15.894], [1.54, 7.755, 23.625], [1.535, 0.76, 23.619], [10.826, 0.612, 19.952], [1.591, 6.145, 19.416], [2.99, 4.654, 19.187], [10.667, 0.754, 22.145], [5.58, 5.97, 17.968], [9.828, 7.685, 15.699], [5.783, 3.796, 16.063], [5.084, 10.546, 13.626], [0.859, 9.43, 15.574], [6.655, 7.519, 13.504], [8.833, 3.774, 16.452], [5.553, 4.288, 19.983], [2.141, 7.41, 14.592], [5.196, 2.379, 18.218], [0.525, 9.547, 17.885], [0.835, 6.217, 15.805], [9.597, 4.747, 12.016], [9.21, 3.016, 13.965], [1.907, 2.516, 19.348], [4.318, 7.722, 16.644], [4.459, 2.988, 11.693], [2.997, 2.85, 16.96]]}, "run_times": ["melt and quench of 2 cells with the learned potential PET-MAD, 64 runs (162 atoms): 2,010 to 5,324 s each on 4 vCPUs (AMD EPYC, Intel Xeon).", "r²SCAN relaxation, 127 runs (162 atoms): 122 to 1,111 s each on 16 vCPUs (AMD EPYC, Intel Xeon).", "HSE06 single point, 4 runs (162 atoms): 418 to 564 s each on 16 vCPUs (AMD EPYC)."]}